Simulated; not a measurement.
{"formula": "NaFeNbS3", "space_group": "P2_1/m", "property": "magnetic ground state among collinear orders", "method": {"name": "r²SCAN", "program": "dft", "known_error": "On insulators without a U in our tests, it told rightly whether a magnet has a net moment or is an antiferromagnet in 124 of 135, missed measured ordered moments by 0.4 μB on average, and gave an order to 9 of 22 that really have none. Its competing phases and elements may have used any of our builds. Put on one zero, their energies agreed within 0.13 meV per atom in nine of ten, but about one magnetic run in fifty ended in another state."}, "notes": ["The moments are spins alone, and a site's is that within a sphere whose radius is about 0.4 of its atom's shortest bond.", "A label such as S2 counts that element's sites, in the structure's order.", "r²SCAN's large moments can open a gap in a chalcogenide or pnictide of Fe, Co or Ni that is really a metal, as FeSe is, though a real gap may also be over twice as wide.", "r²SCAN puts the magnetic metals Cr, Fe and Co too low in energy beside many of their compounds, so this crystal's energy above the hull may be too high."], "caution": "Some of these results are doubtful; see the notes after them.", "structure": {"cell": {"a": 7.493, "b": 3.498, "c": 9.1, "beta": 110.64}, "sites": [["Na", "2e", 0.2409, 0.25, 0.2215], ["Fe", "2e", 0.4164, 0.25, 0.8962], ["Nb", "2e", 0.7986, 0.25, 0.3228], ["S", "2e", 0.4217, 0.25, 0.6496], ["S", "2e", 0.7532, 0.25, 0.0387], ["S", "2e", 0.9396, 0.25, 0.6295]], "relaxed_in": "r²SCAN", "starting_structure": "a calculated one from the Open Quantum Materials Database"}, "values": {"magnetic_order": "antiferromagnetic", "kind_of_order_is_decided_in_this_method": false, "net_moment_μB_per_formula_unit": 0.0, "site_moments_μB": {"Fe": [2.7, -2.7], "Nb": [0.52, -0.52], "S2": [0.07, -0.07]}, "list_of_orders": [{"order": "spins opposed in none of the Fe–Fe pairs at 2.55 Å, all at 7.34 Å and none at 7.89 Å", "energy_meV_per_magnetic_atom": -0.2}, {"order": "the ground state's order (spins opposed in none of the Fe–Fe pairs at 2.55 Å, all at 7.34 Å and all at 7.89 Å)", "energy_meV_per_magnetic_atom": -0.1}, {"order": "parallel spins on Fe with Nb opposed", "energy_meV_per_magnetic_atom": 0}, {"order": "spins opposed in none of the Fe–Fe pairs at 2.55 Å, none at 7.34 Å and all at 7.89 Å", "energy_meV_per_magnetic_atom": 1.0}, {"order": "spins opposed in all of the Fe–Fe pairs at 2.55 Å, none at 7.34 Å and all at 7.89 Å", "energy_meV_per_magnetic_atom": 108}]}, "ground_state": {"method": "r²SCAN", "program": "dft", "energy_above_hull_meV_per_atom": 29}, "notes_on_the_results": {"notes": ["By their coarse meshes of k-points, the list's energies can be several meV off.", "The magnetic order is undecided, since the lowest states are too close to rank with confidence. One of them has a net moment of 2.0 μB per formula unit, and the values are for another. Spins are parallel out to 2.55 Å, and opposed in all of the Fe–Nb pairs at 2.71 Å and in none of the Fe–Fe pairs at 3.50 Å.", "This is the lowest state found from 13 collinear starts. The list's distances and energies, per Fe or Nb atom, are from rougher runs with fewer k-points, on the structure relaxed from parallel spins. With the full k-points, and relaxed only where that promised a gain, this state lies 0.2 meV per Fe or Nb atom below the state whose large Fe spins are parallel. Relaxing this order promised next to no gain, so its structure is the one to which the parallel start relaxed. The order that is lowest in the list has no final run to set against this one, so the pattern of the opposed spins is in doubt. The gap depends on the order: in r²SCAN and on the same k-points, another state, with a net moment of 2.0 μB per formula unit, has no gap. The list leaves out further states, from +60 up. In the list, the state at 0 is a metal."]}}